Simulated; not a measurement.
{"formula": "Ba3CoO4", "space_group": "C2/c", "property": "magnetic ordering temperature, exchange couplings and magnons", "method": {"name": "r²SCAN+U (U = 2.3 eV on Co) fit to collinear orders' energies, with a classical Monte Carlo", "program": "The DFT code and UppASD 6.0.2", "known_error": "On oxides and fluorides with a U it was mostly too low, and came within a quarter of the measured ordering temperature for 7 of 9 in our first test but only 1 of 11 in a second, where it gave 0.1 to 2 times the measured one, and it was far too high for a ferromagnetic iodide."}, "notes": ["These values belong to the calculated collinear order, which may well not be the real one, and another order would have others.", "The couplings are from the energies of collinear orders, with the relaxed crystal held. 19 runs were made, in cells of up to 32 atoms. The k-meshes have 18 to 36 points.", "The model leaves out anisotropy, which can hold a collinear order against a small gain.", "The Curie–Weiss temperature is much rougher than an ordering temperature, and can have the wrong sign where couplings compete.", "A coupling's neighbours are the number of such pairs that an atom of its first site has, on average.", "With the same couplings, quantum spins S would have mean-field and Curie–Weiss temperatures (S + 1)/S times as large as these classical ones.", "With a U the couplings and magnons may still be too strong. Classical spins order too low, which can hide that in the temperature.", "The remaining notes are on the crystal's structure and ground state.", "In our tests on oxides, the gap in r²SCAN with a U missed measured ones by 0.5 eV on average, and was about as often too wide as too narrow.", "r²SCAN+U can choose the wrong magnetic order, or give one to a crystal that really has none.", "With a U, an order of the d orbitals can distort a crystal far more than it really does."], "caution": "The crystal's structure or ground state is in some doubt; see the notes after the results.", "values": {"curie_temperature_K": null, "mean_field_temperature_K": null, "curie_weiss_temperature_K": 6.0, "model_keeps_the_order": false, "magnon_bandwidth_meV": null, "mean_spins_with_what_they_induce_μB": {"Co": 3.0}, "chief_couplings": [{"pair": "Co–Co", "distance_Å": 5.24, "neighbours": 2, "J_meV": 0.46}, {"pair": "Co–Co", "distance_Å": 5.32, "neighbours": 2, "J_meV": 0.05}, {"pair": "Co–Co", "distance_Å": 5.42, "neighbours": 2, "J_meV": 0.03}, {"pair": "Co–Co", "distance_Å": 7.15, "neighbours": 4, "J_meV": -0.04}, {"pair": "Co–Co", "distance_Å": 7.21, "neighbours": 2, "J_meV": -0.07}, {"pair": "Co–Co", "distance_Å": 7.86, "neighbours": 2, "J_meV": 0.1}, {"pair": "Co–Co", "distance_Å": 7.9, "neighbours": 4, "J_meV": 0.17}, {"pair": "Co–Co", "distance_Å": 8.31, "neighbours": 2, "J_meV": -0.06}]}, "structure": {"cell": {"a": 11.942, "b": 7.858, "c": 7.214, "beta": 118.21}, "sites": [["Ba", "4e", 0, 0.6681, 0.25], ["Ba", "8f", 0.2055, 0.0378, 0.6635], ["Co", "4e", 0, 0.2578, 0.25], ["O", "4c", 0.25, 0.25, 0], ["O", "4e", 0, 0.0153, 0.25], ["O", "8f", 0.1181, 0.3615, 0.4889]], "relaxed_in": "r²SCAN+U (U = 2.3 eV on Co)", "starting_structure": "a guess, made by putting other elements into another crystal's structure, and relaxing or resizing it with learned potentials"}, "ground_state": {"method": "r²SCAN+U", "program": "dft", "energy_above_hull_meV_per_atom": 17, "magnetic_order": "ferromagnetic", "kind_of_order_is_decided_in_this_method": false}, "notes_on_the_results": {"notes": ["They are fitted to E = −Σ J e·e over pairs of unit vectors, so a positive J favours parallel spins. There are 8 couplings, out to 8.3 Å, which take in those of longer bonds. The fit misses the energies by 0.00 meV per spin, where those energies span 1.5 meV per spin.", "All of one atom's couplings add up to: Co +1.56 meV.", "Cooled in UppASD, the model ends in a spiral with a period of about 20 Å, 0.09 meV per spin below this order. That gain is 10.6% of the cooled state's energy. In that state the Co–Co pairs at 5.24 Å that are parallel in this order have a mean cosine of +0.71, and the Co–Co pairs at 8.31 Å that are parallel in this order have a mean cosine of −0.85.", "In a classical Monte Carlo (UppASD) the cooled state orders at 4.5 K, against 6.7 K in mean field. Since that state isn't the collinear order that was calculated, neither of its temperatures is given as a value.", "The remaining notes are on the crystal's structure and ground state.", "The crystal's relaxation began in space group R-3c with 16 atoms in the primitive cell, and didn't keep that symmetry.", "The magnetic order is undecided, since the lowest states are too close to rank with confidence.", "The gap depends on the order: in r²SCAN+U and on the same k-points, another state, with opposed spins and no net moment, has a gap that is 0.09 eV wider."]}, "run_times": {"this_property": ["r²SCAN+U single point, 2 runs (16 atoms, 36 k-points, spin-polarised): 22 to 41 s each on 4 vCPUs (AMD EPYC).", "r²SCAN+U single point, 17 runs (32 atoms, spin-polarised): from 12 s to 77 s (both of those: 24 k-points) on 16 vCPUs, summing to 7.3 min.", "UppASD, classical Heisenberg Monte Carlo temperature scan with the model's ground state (2 spins and 20 couplings per cell, supercells of some thousands of spins): 86 s on 16 vCPUs (Intel Xeon).", "Together these used 2.4 vCPU-hours."]}}